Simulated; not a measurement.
{"formula": "Rb3Sn4Br12", "space_group": "Im-3", "property": "plasma frequency and Fermi velocity", "method": {"name": "r²SCAN+rVV10", "program": "The DFT code and BoltzTraP2 26.3.1", "known_error": "In our tests on 28 metals, its plasma frequencies missed the measured ones by 13% in the median and were mostly too high, most of all in the magnets Fe and FeSn, at 1.7 and 2.6 times the measured."}, "notes": ["BoltzTraP2 interpolated the bands from 24 irreducible k-points. The sums over the Fermi surface are at 300 K, without spin–orbit coupling. The plasma frequency is Drude's, unscreened. All electrons are taken to have one mean free path λ, which isn't calculated. Correlations that make electrons heavier are left out."], "caution": "The crystal's structure or ground state is in some doubt; see the notes after the results.", "structure": {"cell": {"a": 11.278}, "sites": [["Rb", "6b", 0, 0.5, 0.5], ["Sn", "8c", 0.25, 0.25, 0.25], ["Br", "24g", 0, 0.2256, 0.2836]], "relaxed_in": "r²SCAN+rVV10", "starting_structure": "a calculated one from the Alexandria database"}, "values": {"plasma_frequency_eV": 1.99, "rms_fermi_velocity_1e5_m_per_s": 6.46, "resistivity_times_mean_free_path_1e-16_ohm_m2": 82.4}, "ground_state": {"method": "r²SCAN+rVV10", "program": "dft", "energy_above_hull_meV_per_atom": 69, "magnetic_order": "none"}, "notes_on_the_results": {"notes": ["On their own k-mesh, these sums have 0.14 states per eV and atom at the Fermi level.", "The remaining notes are on the crystal's structure and ground state.", "In our runs, under 1% of the halogen-rich crystals that began from a measured structure were metals without moments. So the real crystal may distort, split its valences or take moments, and have a gap, though HSE06 seldom opened one in such a metal's own structure."]}, "run_times": {"this_property": ["r²SCAN+rVV10 single point with band energies, 3 runs (19 atoms, 4×4×4 k-mesh): from 10 s (bands at 11 k-points) to 67 s (bands at 320 k-points) on 16 vCPUs (Intel Xeon), summing to 92 s.", "BoltzTraP2, band interpolation and Boltzmann transport, 2 runs (19 atoms, 3 bands): 2 s (24 irreducible k-points) and 3 s (11 irreducible k-points) on 4 vCPUs (AMD EPYC).", "Together these used 25 vCPU-minutes."]}}